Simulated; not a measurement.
{"formula": "Ca5Sn3H", "space_group": "I4/mcm", "property": "Bader charges", "method": {"name": "r²SCAN, with Bader's analysis of the density", "program": "our DFT code", "known_error": "In our tests on over 100 crystals, our DFT code's and VASP's mean charges of an element differed by 0.01 e in the median, and by about 0.3 e at most, in perchlorates, where our DFT code's match a calculation with all the electrons."}, "notes": ["Sites are numbered by element in the order of the structure's list, and are given only where an element's atoms differ by 0.05 e or more.", "A Bader charge is not an oxidation state: in a salt it's usually smaller, and in an alloy it also counts how the atoms share the space.", "Our own script averages the atoms' charges, and gives any maximum of the density on a bond between two like atoms of a non-metal or metalloid to those atoms.", "Electrons between the atoms, as in an electride, count as an atom's unless the density has a maximum there.", "The values leave out spin–orbit coupling."], "caution": "The crystal's structure or ground state is in some doubt; see the notes after the results.", "structure": {"cell": {"a": 8.163, "c": 14.96}, "sites": [["Ca", "4c", 0, 0, 0], ["Ca", "16l", 0.1617, 0.6617, 0.1517], ["Sn", "4a", 0, 0, 0.25], ["Sn", "8h", 0.3742, 0.8742, 0], ["H", "4b", 0, 0.5, 0.25]], "relaxed_in": "r²SCAN", "starting_structure": "a calculated one from the Materials Project"}, "values": {"mean_charges_e": {"Ca": 1.36, "Sn": -1.99, "H": -0.83}, "charges_of_unlike_sites_e": {"Sn1": -2.41, "Sn2": -1.79}, "mean_basin_volumes_Å3": {"Ca": 16.0, "Sn": 51.6, "H": 14.2}}, "ground_state": {"method": "r²SCAN", "program": "our DFT code", "energy_above_hull_meV_per_atom": 0, "magnetic_order": "ferromagnetic", "kind_of_order_is_decided_in_this_method": false}, "notes_on_the_results": {"notes": ["The remaining notes are on the crystal's structure and ground state.", "The magnetic order is undecided, since the lowest states are too close to rank with confidence. DFT often gives a metal weak moments that the real one lacks, so this one's may not be real."]}, "run_times": {"this_property": ["Our DFT code, r²SCAN single point with Bader charges (18 atoms, 200 k-points, spin-polarised): 45 s on 16 vCPUs (AMD EPYC)."]}}